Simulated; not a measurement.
{"material": "amorphous SiO₂/largely crystalline HfO₂ with an oxide layer of Ta", "family": "dipole layers between amorphous silica and largely crystalline hafnia", "design": {"dopant": "Ta", "codopant": null, "share": 50}, "added_cations_1e14_per_cm2": {"Ta": 7.26}, "method": "Learned potentials made this structure. NEP89 quenched the two films, and PET-MAD relaxed them, and then, with every mass set to 25 u, melted the middle of the stack at 5000 K, held it at 3200 K for 4.5 ps, cooled it to 1400 K in 9 ps and then to 100 K, and relaxed it. r²SCAN at 500 eV (PAW, Γ point, dipole correction) then relaxed it for up to 12 steps, towards 0.12 eV/Å. Atoms tagged 0 stayed where the potentials put them, and those tagged 2 moved as one body. The undoped stacks' and crystalline oxides' values were calculated beforehand in the DFT code, with the same PAW files. A threshold shift is the vacuum step of a blank, which is the same stack with a layer of HfO₂, less this stack's.", "check_against_measurements": "This method missed its check: for six elements, differences between mean shifts were 0.32 V off, where 0.25 was allowed and predicting no change gives 0.44. That supports a large change's direction, and not its size. The other quantities are unchecked.", "limits": "There is no silicon channel, gate metal or fixed charge, and the layer was put at the interface by hand. The potentials have no explicit long-range electrostatics. PET-MAD's energies favour large dipoles more than r²SCAN's do, so it probably exaggerates differences between layers. The slab's free faces can set its gap. The melt's height is fixed by an assumed volume for each oxide, which the added thickness mostly repeats.", "note": "This is one small glass. Its step scatters from glass to glass by 0.6 to 1.2 V, depending on the layer, so only the mean of many is a prediction. A state's shares are as the DFT code divides it among the atoms, and another division would give other shares.", "zero_of_the_shifts": "The blank only adds HfO₂ to HfO₂, which should shift nothing, yet its vacuum step lies 0.26 ± 0.05 V from that of the stack with no layer, for an unknown cause. So the zero of these shifts is unsure by about that much, and those from the blank were mostly more negative than the measured ones. This layer's mean shift is negative from the blank and positive from the stack with no layer, so the calculation doesn't show which way it moves a threshold.", "threshold_shift_of_all_cells_V": {"mean": -0.119, "standard_error": 0.067, "cells": 127, "mean_from_the_stack_with_no_layer": 0.142}, "r2SCAN": {"vacuum_step_hafnia_less_silica_eV": -1.622, "slab_gap_eV": 3.781, "highest_filled_state_shares": {"O": 0.95, "Si": 0.0, "Hf": 0.05, "Ta": 0.0}, "lowest_empty_state_shares": {"O": 0.35, "Si": 0.0, "Hf": 0.02, "Ta": 0.63}, "threshold_shift_V": 0.029, "largest_force_left_eV_per_angstrom": 0.971, "dopants": {"Ta": {"effective_coordination_number": 4.74, "oxygen_bond_angstrom": 1.926, "share_of_its_oxygens_on_Si": 0.03, "share_of_its_oxygens_on_Hf": 0.66}}, "Si_O_Si_bridges": 48, "oxygens_on_one_Si": 1, "O_O_bonds": 0}, "structure_from_the_learned_potentials": {"cell_angstrom": [10.5, 10.5, 30.0], "elements": "O O O Si O O Si O O Si Si Si O O Si Si O Si O Si O Si Si Si O O Si O Si O O O Si Si O O Si O O Si O O Si O O O O O O O O O O Si O Si Si O O Si O O O O O O O O Si O O O O O O O Hf Hf Hf Hf Hf Hf O Hf O Hf O O O O Hf O Hf O O O Hf O O Hf O O O O O O Hf Hf O O O O Hf Hf O O O O O O O O O O Hf O O O O O Hf Hf Hf Hf O Hf O Hf O O O O O Hf O Ta Ta O O Ta O O O O Ta Ta O O O O O O Ta O O O O O Ta O Ta O", "tags": "1001000010000011101111011111001000101000010000101111001100011000011101012112222121111112122211222211221111112121212121112122212122112222121212211111111111111111111111111111", "positions_angstrom": [[1.164, 10.032, 12.813], [1.394, 6.51, 7.542], [8.62, 4.161, 5.285], [0.611, 6.367, 11.026], [8.257, 10.079, 8.825], [5.277, 7.773, 5.757], [3.845, 8.242, 6.325], [9.301, 0.424, 6.723], [4.994, 8.315, 10.317], [4.896, 7.31, 9.035], [1.675, 0.043, 8.911], [8.517, 4.153, 8.413], [9.757, 8.275, 7.456], [2.667, 0.768, 7.874], [8.438, 10.102, 10.409], [7.034, 2.332, 11.187], [5.682, 2.158, 12.076], [6.628, 7.547, 6.611], [4.41, 5.892, 9.715], [2.549, 10.469, 12.01], [4.042, 2.118, 10.014], [7.685, 7.943, 12.19], [4.367, 3.67, 6.328], [4.748, 8.191, 11.936], [9.968, 9.837, 10.898], [10.073, 5.255, 11.638], [8.487, 5.029, 11.315], [0.754, 7.649, 11.998], [2.022, 5.938, 6.16], [6.277, 7.185, 8.178], [7.631, 8.769, 10.814], [3.202, 4.806, 6.193], [3.911, 0.792, 6.863], [8.727, 9.536, 7.374], [6.527, 2.636, 9.657], [3.847, 7.892, 7.929], [10.471, 9.045, 12.239], [3.892, 2.138, 5.905], [4.679, 3.568, 7.917], [0.535, 7.675, 8.263], [0.061, 2.708, 6.454], [7.91, 3.579, 11.792], [7.195, 4.681, 5.955], [7.486, 8.92, 6.543], [1.434, 8.998, 8.507], [0.747, 5.16, 5.443], [8.363, 8.675, 16.247], [3.81, 9.864, 6.082], [0.035, 6.981, 9.642], [7.893, 0.956, 11.126], [6.177, 8.225, 12.792], [3.103, 1.477, 12.37], [7.202, 4.192, 7.493], [10.064, 4.243, 6.105], [7.746, 6.342, 11.908], [3.628, 5.561, 11.126], [5.148, 2.332, 8.846], [7.341, 6.294, 5.894], [0.371, 0.977, 8.709], [4.147, 2.468, 11.598], [2.22, 10.493, 10.426], [2.702, 7.331, 5.57], [9.688, 4.899, 7.556], [8.979, 2.593, 8.53], [5.714, 4.137, 5.477], [2.04, 5.665, 10.843], [3.895, 4.077, 11.735], [8.279, 5.008, 9.727], [9.943, 1.676, 7.578], [4.088, 6.715, 12.184], [5.21, 1.019, 7.859], [3.739, 9.393, 12.352], [9.92, 0.796, 24.715], [5.917, 2.064, 16.138], [6.421, 4.132, 17.413], [1.171, 3.19, 22.699], [2.923, 4.607, 23.18], [1.17, 1.944, 24.287], [8.176, 7.189, 24.29], [9.943, 5.602, 19.329], [6.422, 4.608, 23.18], [8.268, 2.847, 20.592], [4.631, 9.606, 19.279], [8.248, 8.215, 20.6], [2.949, 4.387, 20.973], [3.005, 0.396, 19.498], [8.287, 6.737, 19.139], [8.182, 8.438, 22.708], [2.822, 7.029, 20.713], [1.172, 5.717, 22.9], [9.923, 9.853, 23.193], [1.174, 8.439, 22.707], [1.102, 2.854, 20.543], [5.409, 8.378, 15.533], [9.926, 8.485, 24.669], [2.922, 8.487, 24.663], [8.172, 1.942, 24.285], [2.92, 3.24, 24.655], [8.462, 3.914, 15.162], [6.647, 5.504, 19.074], [9.921, 3.238, 24.66], [4.671, 0.469, 22.896], [9.899, 9.44, 21.091], [6.423, 9.511, 21.128], [6.375, 4.367, 20.939], [2.218, 5.378, 17.122], [4.569, 8.092, 20.651], [2.814, 5.65, 19.182], [4.674, 5.721, 22.892], [4.155, 7.297, 18.547], [6.419, 3.238, 24.651], [1.083, 6.988, 18.729], [2.92, 9.855, 23.189], [6.356, 0.251, 19.501], [2.927, 6.044, 24.708], [10.054, 6.973, 20.801], [8.174, 0.465, 22.901], [9.972, 4.322, 21.023], [6.209, 7.013, 20.449], [2.948, 1.851, 20.872], [2.921, 0.799, 24.711], [8.285, 1.053, 15.837], [1.17, 0.467, 22.902], [4.669, 3.195, 22.696], [6.421, 9.856, 23.188], [6.452, 1.821, 20.794], [6.423, 6.045, 24.708], [1.17, 4.25, 19.01], [8.178, 3.19, 22.699], [8.174, 5.718, 22.896], [7.968, 2.839, 16.746], [4.667, 3.13, 20.633], [4.67, 1.945, 24.281], [4.675, 7.191, 24.286], [9.922, 6.043, 24.712], [9.923, 4.605, 23.185], [9.923, 1.814, 20.536], [1.174, 7.19, 24.291], [3.237, 3.109, 16.622], [6.424, 8.487, 24.66], [2.89, 9.593, 21.114], [4.673, 8.443, 22.704], [6.419, 0.798, 24.709], [1.075, 8.341, 20.569], [7.591, 1.516, 18.407], [7.032, 7.479, 15.786], [1.386, 7.046, 16.562], [6.507, 6.665, 17.299], [1.446, 9.673, 19.067], [4.437, 8.754, 17.235], [3.205, 10.224, 17.29], [0.757, 8.899, 16.44], [6.131, 9.944, 17.4], [0.632, 6.631, 14.892], [8.119, 10.324, 17.185], [4.906, 2.914, 17.335], [4.541, 4.453, 18.975], [9.025, 8.576, 12.961], [1.198, 1.504, 16.056], [3.074, 7.789, 16.254], [8.288, 4.223, 19.092], [0.672, 4.057, 15.286], [1.098, 0.049, 17.24], [4.702, 1.733, 18.9], [1.658, 1.721, 18.593], [7.936, 9.503, 19.112], [9.886, 5.857, 17.058], [8.109, 6.419, 14.668], [1.218, 3.269, 16.905], [9.908, 3.047, 17.377], [9.684, 5.324, 15.3], [9.853, 0.172, 17.831]]}, "structure_after_r2SCAN": {"cell_angstrom": [10.5, 10.5, 30.0], "elements": "O O O Si O O Si O O Si Si Si O O Si Si O Si O Si O Si Si Si O O Si O Si O O O Si Si O O Si O O Si O O Si O O O O O O O O O O Si O Si Si O O Si O O O O O O O O Si O O O O O O O Hf Hf Hf Hf Hf Hf O Hf O Hf O O O O Hf O Hf O O O Hf O O Hf O O O O O O Hf Hf O O O O Hf Hf O O O O O O O O O O Hf O O O O O Hf Hf Hf Hf O Hf O Hf O O O O O Hf O Ta Ta O O Ta O O O O Ta Ta O O O O O O Ta O O O O O Ta O Ta O", "tags": "1001000010000011101111011111001000101000010000101111001100011000011101012112222121111112122211222211221111112121212121112122212122112222121212211111111111111111111111111111", "positions_angstrom": [[1.142, 10.101, 12.78], [1.394, 6.51, 7.542], [8.62, 4.161, 5.285], [0.597, 6.386, 11.017], [8.257, 10.079, 8.825], [5.277, 7.773, 5.757], [3.845, 8.242, 6.325], [9.301, 0.424, 6.723], [4.991, 8.344, 10.301], [4.896, 7.31, 9.035], [1.675, 0.043, 8.911], [8.517, 4.153, 8.413], [9.757, 8.275, 7.456], [2.667, 0.768, 7.874], [8.388, 10.052, 10.429], [7.034, 2.326, 11.176], [5.679, 2.158, 12.068], [6.628, 7.547, 6.611], [4.394, 5.909, 9.719], [2.52, 10.544, 11.996], [4.041, 2.139, 10.014], [7.693, 7.922, 12.41], [4.367, 3.67, 6.328], [4.667, 8.248, 11.894], [9.955, 9.827, 10.831], [10.025, 5.307, 11.623], [8.45, 5.058, 11.283], [0.789, 7.698, 11.94], [2.022, 5.938, 6.16], [6.277, 7.185, 8.178], [7.596, 8.761, 10.993], [3.202, 4.806, 6.193], [3.911, 0.792, 6.863], [8.727, 9.536, 7.374], [6.525, 2.641, 9.65], [3.847, 7.892, 7.929], [10.486, 9.087, 12.185], [3.892, 2.138, 5.905], [4.679, 3.568, 7.917], [0.535, 7.675, 8.263], [0.061, 2.708, 6.454], [7.895, 3.597, 11.762], [7.195, 4.681, 5.955], [7.486, 8.92, 6.543], [1.434, 8.998, 8.507], [0.747, 5.16, 5.443], [7.256, 9.518, 15.75], [3.81, 9.864, 6.082], [0.027, 6.967, 9.623], [7.868, 0.94, 11.113], [6.048, 8.302, 12.872], [3.08, 1.54, 12.371], [7.202, 4.192, 7.493], [10.064, 4.243, 6.105], [7.699, 6.357, 11.894], [3.603, 5.579, 11.118], [5.148, 2.332, 8.846], [7.341, 6.294, 5.894], [0.371, 0.977, 8.709], [4.152, 2.499, 11.592], [2.225, 10.528, 10.414], [2.702, 7.331, 5.57], [9.688, 4.899, 7.556], [8.979, 2.593, 8.53], [5.714, 4.137, 5.477], [2.013, 5.644, 10.851], [3.932, 4.113, 11.732], [8.249, 5.03, 9.702], [9.943, 1.676, 7.578], [4.035, 6.769, 12.163], [5.21, 1.019, 7.859], [3.704, 9.461, 12.317], [8.882, 1.319, 24.483], [5.008, 2.681, 16.092], [5.244, 4.849, 17.188], [0.133, 3.712, 22.467], [1.886, 5.129, 22.949], [0.133, 2.466, 24.055], [7.139, 7.711, 24.058], [8.935, 6.16, 19.07], [5.385, 5.13, 22.948], [7.188, 3.429, 20.295], [3.616, 10.139, 19.037], [7.248, 8.792, 20.36], [1.932, 4.947, 20.795], [1.995, 0.952, 19.271], [7.264, 7.324, 18.901], [7.144, 8.96, 22.476], [1.861, 7.599, 20.459], [0.135, 6.24, 22.668], [8.886, 10.375, 22.961], [0.136, 8.961, 22.475], [0.043, 3.395, 20.346], [4.434, 9.066, 15.303], [8.889, 9.008, 24.438], [1.884, 9.009, 24.431], [7.134, 2.464, 24.053], [1.883, 3.762, 24.424], [7.342, 4.722, 15.168], [5.587, 6.214, 18.77], [8.884, 3.76, 24.429], [3.634, 0.991, 22.664], [8.904, 9.991, 20.847], [5.376, 10.063, 20.892], [5.367, 4.91, 20.612], [1.23, 5.813, 16.943], [3.61, 8.639, 20.427], [1.805, 6.144, 19.021], [3.636, 6.244, 22.66], [3.501, 7.727, 18.344], [5.382, 3.761, 24.419], [0.145, 7.515, 18.523], [1.882, 10.378, 22.957], [5.34, 0.827, 19.298], [1.889, 6.567, 24.477], [9.053, 7.534, 20.528], [7.136, 0.987, 22.669], [8.848, 4.886, 20.76], [5.274, 7.567, 20.335], [1.897, 2.4, 20.644], [1.884, 1.321, 24.48], [7.364, 1.869, 15.798], [0.132, 0.989, 22.67], [3.632, 3.717, 22.465], [5.384, 10.378, 22.957], [5.381, 2.358, 20.641], [5.386, 6.567, 24.476], [0.158, 4.831, 18.895], [7.14, 3.712, 22.467], [7.137, 6.24, 22.665], [6.928, 3.616, 16.77], [3.651, 3.648, 20.416], [3.633, 2.467, 24.049], [3.637, 7.713, 24.055], [8.885, 6.565, 24.481], [8.886, 5.127, 22.953], [8.869, 2.394, 20.325], [0.136, 7.712, 24.059], [2.231, 3.561, 16.244], [5.387, 9.009, 24.429], [1.888, 10.148, 20.878], [3.635, 8.966, 22.473], [5.382, 1.32, 24.477], [0.084, 8.888, 20.336], [6.652, 2.184, 18.369], [6.105, 8.161, 15.244], [0.488, 7.52, 16.378], [5.852, 7.279, 16.78], [0.474, 10.203, 18.826], [3.533, 9.314, 17.03], [2.236, 10.738, 17.035], [-0.167, 9.371, 16.189], [5.156, 10.619, 17.211], [-0.134, 7.065, 14.691], [7.126, 10.992, 16.951], [3.816, 3.507, 17.134], [3.41, 4.883, 18.749], [9.096, 8.674, 12.965], [0.142, 1.975, 15.8], [2.196, 8.242, 16.166], [7.218, 4.816, 18.706], [-0.362, 4.51, 15.022], [0.128, 0.517, 16.987], [3.682, 2.269, 18.682], [0.665, 2.267, 18.316], [6.915, 10.103, 18.893], [8.982, 6.512, 16.821], [7.535, 7.226, 14.256], [0.232, 3.725, 16.641], [8.968, 3.681, 17.229], [8.79, 5.887, 15.093], [8.883, 0.588, 17.603]]}, "run_times": ["melt and quench of 2 cells with the learned potential PET-MAD, 64 runs (172 atoms): 2,169 to 5,211 s each on 4 vCPUs (AMD EPYC, Intel Xeon).", "r²SCAN relaxation, 128 runs (172 atoms): 123 to 933 s each on 16 vCPUs (AMD EPYC, Intel Xeon).", "HSE06 single point, 4 runs (172 atoms): 501 to 856 s each on 16 vCPUs (AMD EPYC, Intel Xeon)."]}